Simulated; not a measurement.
{"material": "amorphous SiO₂/largely crystalline HfO₂ with an oxide layer of 75% Y and 25% Mo", "family": "dipole layers between amorphous silica and largely crystalline hafnia", "design": {"dopant": "Y", "codopant": "Mo", "share": 25}, "added_cations_1e14_per_cm2": {"Mo": 1.81, "Y": 5.44}, "method": "Learned potentials made this structure. NEP89 quenched the two films, and PET-MAD relaxed them, and then, with every mass set to 25 u, melted the middle of the stack at 5000 K, held it at 3200 K for 4.5 ps, cooled it to 1400 K in 9 ps and then to 100 K, and relaxed it. r²SCAN at 500 eV (PAW, Γ point, dipole correction) then relaxed it for up to 12 steps, towards 0.12 eV/Å. Atoms tagged 0 stayed where the potentials put them, and those tagged 2 moved as one body. The undoped stacks' and crystalline oxides' values were calculated beforehand in the DFT code, with the same PAW files. A threshold shift is the vacuum step of a blank, which is the same stack with a layer of HfO₂, less this stack's.", "check_against_measurements": "This method missed its check: for six elements, differences between mean shifts were 0.32 V off, where 0.25 was allowed and predicting no change gives 0.44. That supports a large change's direction, and not its size. The other quantities are unchecked. No measured shift was compared for Mo. Measured with Y alone, in other stacks: −0.14 V for 0.1 nm of its oxide, and −0.22 V for 0.7 nm (Zheng et al., IEEE Transactions on Electron Devices, 2022).", "limits": "There is no silicon channel, gate metal or fixed charge, and the layer was put at the interface by hand. The potentials have no explicit long-range electrostatics. PET-MAD's energies favour large dipoles more than r²SCAN's do, so it probably exaggerates differences between layers. The slab's free faces can set its gap. The melt's height is fixed by an assumed volume for each oxide, which the added thickness mostly repeats.", "note": "This is one small glass. Its step scatters from glass to glass by 0.6 to 1.2 V, depending on the layer, so only the mean of many is a prediction. A state's shares are as the DFT code divides it among the atoms, and another division would give other shares.", "zero_of_the_shifts": "The blank only adds HfO₂ to HfO₂, which should shift nothing, yet its vacuum step lies 0.26 ± 0.05 V from that of the stack with no layer, for an unknown cause. So the zero of these shifts is unsure by about that much, and those from the blank were mostly more negative than the measured ones.", "threshold_shift_of_all_cells_V": {"mean": -0.419, "standard_error": 0.08, "cells": 128, "mean_from_the_stack_with_no_layer": -0.154}, "r2SCAN": {"vacuum_step_hafnia_less_silica_eV": -1.175, "slab_gap_eV": 2.44, "highest_filled_state_shares": {"O": 0.94, "Si": 0.0, "Hf": 0.03, "Y": 0.03, "Mo": 0.0}, "lowest_empty_state_shares": {"O": 0.37, "Si": 0.0, "Hf": 0.02, "Y": 0.02, "Mo": 0.59}, "threshold_shift_V": 0.004, "largest_force_left_eV_per_angstrom": 0.101, "dopants": {"Mo": {"effective_coordination_number": 4.01, "oxygen_bond_angstrom": 1.796, "share_of_its_oxygens_on_Si": 0.0, "share_of_its_oxygens_on_Hf": 0.56}, "Y": {"effective_coordination_number": 5.15, "oxygen_bond_angstrom": 2.275, "share_of_its_oxygens_on_Si": 0.31, "share_of_its_oxygens_on_Hf": 0.59}}, "Si_O_Si_bridges": 45, "oxygens_on_one_Si": 6, "O_O_bonds": 0}, "structure_from_the_learned_potentials": {"cell_angstrom": [10.5, 10.5, 30.0], "elements": "O O O O O Si Si O O O O O O O Si O O Si O O O Si Si Si Si O O Si O O O Si O Si O O O O O O O Si O O O Si O Si O O Si Si O O Si O Si O O Si Si O O O Si O Si O O Si O Si Hf Hf Hf Hf Hf O O O O Hf O O Hf O Hf Hf Hf O O O O Hf O Hf O O O O O O O O O O O O O O O Hf Hf O Hf O Hf O O O Hf O Hf O O O O Hf O Hf O Hf Hf Hf O O O O O O O O O Hf Y O O Mo O O O O O O O Y Mo Y O Y O O Y Y O O O", "tags": "11101111001111100001111010001011000001101101100001000001001011000110000121212121212221212211122211122221221121121221221211112211111121221221221111111111111111111111111", "positions_angstrom": [[4.53, 10.12, 13.233], [2.169, 7.465, 10.55], [2.504, 4.932, 10.166], [6.349, 4.383, 5.966], [6.892, 8.915, 9.546], [2.897, 6.178, 11.182], [2.818, 2.476, 11.322], [4.554, 6.581, 11.281], [3.03, 7.819, 6.318], [0.044, 4.913, 8.697], [9.59, 1.746, 12.214], [6.19, 2.538, 13.123], [8.185, 9.981, 11.658], [6.262, 4.869, 11.838], [0.73, 8.682, 13.665], [4.617, 9.996, 6.487], [5.6, 1.878, 5.972], [1.66, 4.864, 8.753], [2.139, 3.711, 7.721], [2.618, 5.83, 12.712], [7.247, 7.364, 11.567], [5.701, 3.281, 11.827], [2.485, 8.781, 9.663], [7.954, 4.515, 6.23], [6.14, 6.284, 10.971], [3.749, 8.804, 8.667], [10.024, 2.492, 7.652], [2.183, 3.877, 6.1], [6.026, 2.672, 10.378], [4.959, 3.397, 8.046], [10.393, 0.138, 10.34], [10.157, 3.116, 11.526], [3.728, 3.622, 5.67], [8.817, 10.15, 6.366], [9.662, 0.844, 5.635], [1.021, 2.878, 5.504], [1.15, 9.013, 8.665], [7.092, 6.412, 14.278], [6.402, 6.324, 9.384], [2.187, 6.271, 8.158], [1.272, 2.948, 11.148], [3.186, 10.19, 12.361], [5.723, 0.973, 8.445], [9.371, 8.366, 10.014], [2.974, 9.842, 10.783], [6.803, 7.678, 8.517], [1.872, 5.429, 5.691], [10.202, 9.527, 9.149], [5.679, 7.827, 7.348], [2.283, 9.088, 13.198], [5.149, 3.364, 6.418], [10.038, 2.383, 6.024], [9.385, 9.998, 7.868], [8.171, 4.303, 7.846], [5.798, 0.552, 6.863], [3.548, 2.058, 9.899], [9.48, 3.697, 8.594], [8.848, 3.365, 5.484], [10.408, 9.938, 13.029], [4.233, 8.568, 7.153], [7.946, 8.648, 10.777], [9.305, 3.199, 10.109], [7.244, 10.468, 6.483], [8.555, 5.945, 5.714], [9.135, 7.288, 6.433], [4.024, 3.489, 11.991], [5.014, 2.243, 9.185], [8.223, 7.359, 7.792], [0.26, 7.228, 6.611], [1.817, 6.752, 6.646], [8.934, 8.699, 5.632], [9.664, 0.197, 11.823], [0.888, 1.312, 24.08], [4.642, 1.28, 20.144], [3.483, 3.063, 22.995], [9.595, 8.291, 20.172], [8.731, 6.562, 22.971], [0.297, 1.561, 19.403], [2.366, 4.811, 22.699], [3.253, 6.544, 20.726], [7.612, 4.813, 22.687], [9.865, 4.804, 20.307], [4.854, 3.067, 24.468], [7.296, 10.057, 24.505], [6.148, 1.311, 24.091], [9.911, 6.573, 16.18], [3.484, 6.564, 22.992], [3.951, 2.674, 16.679], [8.729, 10.062, 22.97], [2.04, 3.06, 24.516], [3.868, 1.125, 15.448], [9.021, 6.509, 20.914], [9.004, 4.682, 18.474], [6.148, 4.812, 24.088], [10.098, 3.062, 24.446], [0.892, 4.81, 24.082], [7.781, 0.024, 18.298], [4.389, 4.539, 15.593], [3.527, 2.955, 20.893], [4.893, 1.319, 22.509], [4.894, 8.313, 22.508], [7.297, 6.562, 24.502], [2.039, 6.563, 24.508], [5.194, 9.87, 19.497], [7.612, 8.312, 22.684], [10.14, 1.316, 22.49], [8.944, 3.124, 20.827], [2.478, 9.026, 17.568], [10.141, 8.316, 22.492], [4.157, 4.54, 18.422], [10.386, 7.047, 18.746], [6.15, 8.31, 24.086], [8.55, 6.55, 17.636], [7.296, 3.064, 24.504], [0.892, 8.313, 24.079], [4.943, 7.529, 18.219], [3.481, 10.066, 22.991], [4.852, 10.066, 24.463], [6.505, 1.926, 20.022], [2.038, 10.063, 24.512], [0.97, 0.493, 20.809], [0.925, 9.16, 20.084], [3.084, 4.698, 20.054], [1.167, 4.395, 19.575], [10.099, 6.564, 24.446], [4.852, 6.564, 24.468], [2.116, 3.264, 16.622], [6.309, 9.031, 18.094], [8.136, 0.345, 15.468], [0.963, 7.746, 17.039], [8.696, 2.179, 17.873], [7.538, 3.634, 16.901], [8.73, 3.063, 22.972], [8.335, 1.435, 19.787], [2.365, 1.315, 22.696], [10.141, 4.811, 22.494], [6.113, 2.472, 16.224], [2.368, 8.316, 22.698], [4.891, 4.817, 22.509], [9.057, 10.233, 20.793], [10.096, 10.068, 24.445], [7.612, 1.312, 22.693], [7.523, 8.003, 16.463], [4.358, 5.967, 17.062], [0.334, 3.145, 17.567], [6.869, 9.133, 13.884], [8.944, 3.99, 15.669], [9.136, 0.334, 16.882], [7.88, 7.964, 19.003], [5.526, 9.487, 16.198], [0.086, 1.218, 16.446], [4.646, 7.274, 15.067], [9.866, 9.268, 17.32], [2.446, 6.405, 17.056], [6.793, 5.49, 17.19], [4.441, 5.384, 13.662], [6.443, 7.923, 14.998], [3.308, 9.554, 15.526], [9.877, 4.346, 12.484], [9.375, 5.624, 14.101], [3.952, 1.721, 18.407], [10.482, 7.324, 13.361], [3.306, 8.555, 19.579], [5.958, 0.88, 14.534], [3.025, 10.469, 20.804], [2.697, 1.248, 12.371], [1.111, 8.767, 15.266]]}, "structure_after_r2SCAN": {"cell_angstrom": [10.5, 10.5, 30.0], "elements": "O O O O O Si Si O O O O O O O Si O O Si O O O Si Si Si Si O O Si O O O Si O Si O O O O O O O Si O O O Si O Si O O Si Si O O Si O Si O O Si Si O O O Si O Si O O Si O Si Hf Hf Hf Hf Hf O O O O Hf O O Hf O Hf Hf Hf O O O O Hf O Hf O O O O O O O O O O O O O O O Hf Hf O Hf O Hf O O O Hf O Hf O O O O Hf O Hf O Hf Hf Hf O O O O O O O O O Hf Y O O Mo O O O O O O O Y Mo Y O Y O O Y Y O O O", "tags": "11101111001111100001111010001011000001101101100001000001001011000110000121212121212221212211122211122221221121121221221211112211111121221221221111111111111111111111111", "positions_angstrom": [[4.435, 10.184, 13.127], [2.168, 7.493, 10.54], [2.526, 4.95, 10.149], [6.349, 4.383, 5.966], [6.881, 8.922, 9.531], [2.899, 6.206, 11.156], [2.77, 2.525, 11.263], [4.555, 6.614, 11.245], [3.03, 7.819, 6.318], [0.044, 4.913, 8.697], [9.564, 1.792, 12.194], [6.135, 2.623, 13.129], [8.14, 10.034, 11.598], [6.25, 4.873, 11.763], [0.628, 8.702, 13.557], [4.617, 9.996, 6.487], [5.6, 1.878, 5.972], [1.66, 4.864, 8.753], [2.139, 3.711, 7.721], [2.613, 5.872, 12.681], [7.26, 7.369, 11.538], [5.662, 3.302, 11.797], [2.476, 8.797, 9.642], [7.954, 4.515, 6.23], [6.136, 6.303, 10.945], [3.749, 8.804, 8.667], [10.024, 2.492, 7.652], [2.183, 3.877, 6.1], [6.001, 2.634, 10.383], [4.959, 3.397, 8.046], [10.375, 0.164, 10.317], [10.125, 3.152, 11.493], [3.728, 3.622, 5.67], [8.817, 10.15, 6.366], [9.662, 0.844, 5.635], [1.021, 2.878, 5.504], [1.15, 9.013, 8.665], [6.798, 6.41, 14.133], [6.4, 6.322, 9.363], [2.187, 6.271, 8.158], [1.227, 3.007, 11.067], [3.082, 10.256, 12.293], [5.723, 0.973, 8.445], [9.37, 8.376, 10.018], [2.906, 9.909, 10.721], [6.803, 7.678, 8.517], [1.872, 5.429, 5.691], [10.202, 9.527, 9.149], [5.679, 7.827, 7.348], [2.178, 9.15, 13.122], [5.149, 3.364, 6.418], [10.038, 2.383, 6.024], [9.385, 9.998, 7.868], [8.171, 4.303, 7.846], [5.798, 0.552, 6.863], [3.516, 2.072, 9.859], [9.48, 3.697, 8.594], [8.848, 3.365, 5.484], [10.312, 9.989, 13.005], [4.233, 8.568, 7.153], [7.939, 8.672, 10.759], [9.252, 3.204, 10.095], [7.244, 10.468, 6.483], [8.555, 5.945, 5.714], [9.135, 7.288, 6.433], [3.988, 3.51, 11.938], [4.998, 2.236, 9.176], [8.223, 7.359, 7.792], [0.26, 7.228, 6.611], [1.817, 6.752, 6.646], [8.934, 8.699, 5.632], [9.614, 0.251, 11.779], [0.518, 1.368, 23.836], [4.34, 1.352, 19.94], [3.112, 3.119, 22.751], [9.293, 8.359, 19.989], [8.361, 6.618, 22.728], [-0.018, 1.609, 19.185], [1.996, 4.867, 22.455], [2.914, 6.595, 20.521], [7.241, 4.869, 22.443], [9.547, 4.871, 20.088], [4.483, 3.123, 24.224], [6.925, 10.113, 24.261], [5.777, 1.367, 23.847], [9.698, 6.66, 16.016], [3.113, 6.62, 22.748], [3.703, 2.731, 16.51], [8.359, 10.118, 22.727], [1.67, 3.116, 24.272], [3.648, 1.176, 15.298], [8.67, 6.558, 20.681], [8.683, 4.749, 18.261], [5.778, 4.868, 23.844], [9.727, 3.118, 24.203], [0.522, 4.866, 23.838], [7.53, 0.105, 18.058], [4.198, 4.59, 15.505], [3.154, 2.997, 20.664], [4.522, 1.375, 22.265], [4.523, 8.369, 22.264], [6.926, 6.618, 24.258], [1.668, 6.619, 24.264], [4.954, 9.955, 19.334], [7.242, 8.368, 22.44], [9.77, 1.372, 22.246], [8.608, 3.197, 20.591], [2.252, 9.103, 17.457], [9.77, 8.372, 22.248], [3.961, 4.581, 18.304], [10.099, 7.079, 18.59], [5.779, 8.366, 23.842], [8.307, 6.631, 17.444], [6.926, 3.12, 24.26], [0.522, 8.369, 23.835], [4.721, 7.609, 18.08], [3.111, 10.122, 22.747], [4.482, 10.122, 24.219], [6.198, 2.01, 19.766], [1.667, 10.119, 24.268], [0.664, 0.558, 20.586], [0.616, 9.226, 19.889], [2.758, 4.752, 19.84], [0.848, 4.449, 19.345], [9.728, 6.62, 24.202], [4.482, 6.62, 24.224], [1.878, 3.374, 16.433], [6.064, 9.12, 17.935], [7.962, 0.371, 15.255], [0.75, 7.8, 16.946], [8.438, 2.251, 17.654], [7.295, 3.734, 16.722], [8.359, 3.119, 22.728], [8.028, 1.51, 19.557], [1.994, 1.371, 22.453], [9.77, 4.867, 22.25], [5.873, 2.522, 16.123], [1.997, 8.372, 22.454], [4.52, 4.873, 22.265], [8.694, 10.286, 20.561], [9.726, 10.124, 24.201], [7.241, 1.368, 22.449], [7.338, 8.109, 16.278], [4.154, 6.022, 16.962], [0.069, 3.268, 17.324], [6.668, 9.137, 13.72], [8.721, 4.096, 15.508], [8.927, 0.409, 16.69], [7.616, 8.04, 18.798], [5.32, 9.56, 16.044], [-0.156, 1.333, 16.234], [4.432, 7.328, 14.988], [9.684, 9.363, 17.177], [2.226, 6.459, 17.042], [6.522, 5.595, 16.989], [4.437, 5.414, 13.609], [6.227, 7.964, 14.859], [3.116, 9.604, 15.442], [9.843, 4.392, 12.429], [9.195, 5.713, 13.938], [3.614, 1.745, 18.215], [10.385, 7.359, 13.185], [3.084, 8.596, 19.44], [5.782, 0.914, 14.465], [2.725, 10.532, 20.583], [2.587, 1.308, 12.313], [0.968, 8.744, 15.156]]}, "run_times": ["melt and quench of 2 cells with the learned potential PET-MAD, 64 runs (167 atoms): 3,238 to 5,527 s each on 4 vCPUs (AMD EPYC, Intel Xeon).", "r²SCAN relaxation, 128 runs (167 atoms): 131 to 953 s each on 16 vCPUs (AMD EPYC, Intel Xeon).", "HSE06 single point, 4 runs (167 atoms): 482 to 805 s each on 16 vCPUs (AMD EPYC, Intel Xeon)."]}